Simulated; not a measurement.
{"formula": "MoRu3", "space_group": "P-6m2", "property": "dilute substitutional solute", "of": {"solute": "Mn"}, "method": {"name": "r²SCAN supercell, relaxed in a fixed cell and corrected for its strain", "program": "dft", "known_error": "In pure non-magnetic metals, plain r²SCAN missed 22 measured heats of solution by 0.13 eV on average and up to 0.5, 32 changes of volume by 0.6 Å³ and up to 3.8, with transition metals' the worst, and 18 bindings with a vacancy by 0.07 eV and up to 0.2, and all three heats at saturation were 0.3 to 0.7 eV too high; no compound was checked."}, "notes": ["One atom of Mn took the place of one of Mo or Ru in a supercell of 48 atoms that repeats every 9.5 Å, and the atoms were relaxed in the fixed cell. Each of three unlike sites was calculated.", "No site between the atoms was calculated. Each relaxation kept its starting symmetry, so a lower form with less would have been missed. Zero-point motion and the entropy of vibrations are left out.", "An element's sites are numbered in the order in which the structure lists them."], "caution": "The crystal's structure or ground state is in some doubt; see the notes after the results.", "values": {"replaces": "Mo", "heat_of_solution_from_its_element_eV": -0.18, "chemical_potential_of_the_replaced_atom_for_that_heat_from_its_element_eV": 0.0, "heat_of_solution_at_saturation_eV": 0.03, "change_of_volume_Å3_per_solute_atom": -2.6, "solute_moment_μB": 3.1}, "structure": {"cell": {"a": 2.729, "c": 8.698}, "sites": [["Mo", "1a", 0, 0, 0], ["Ru", "1b", 0, 0, 0.5], ["Ru", "2h", "1/3", "2/3", 0.2559]], "relaxed_in": "r²SCAN", "starting_structure": "an ordered model of a disordered alloy, made by putting other elements into a structure from the Materials Project or the Crystallography Open Database and relaxing it with the learned potential PET-OMat"}, "ground_state": {"method": "r²SCAN", "program": "dft", "energy_above_hull_meV_per_atom": 108, "magnetic_order": "none"}, "notes_on_the_results": {"notes": ["Its heat of solution on Mo is −0.18 eV, counted from antiferromagnetic δ-Mn (space group Im-3m, lower in r²SCAN than its usual form), so dissolving it gives off heat. That is for the growth of the host that favours the solute most, with a chemical potential, counted from the element at 0 K, of 0.00 eV for Mo, in equilibrium with solid MoRu₇ from our own calculations. It would be −0.09 eV on Ru1 and 0.09 eV on Ru2, in the growth that favours each. At saturation the heat on Mo is 0.03 eV, with chemical potentials, counted from the elements at 0 K, of −0.20 eV for Mn and 0.00 eV for Mo, in equilibrium with solid MoRu₇ from our own calculations and solid MnRu (structure by analogy). That heat depends on how stable solid MoRu₇ and solid MnRu really are, for which only a predicted structure was used. With little or no cost even then, it may dissolve far beyond the dilute limit, or form a compound that isn't listed. The host lies 88 meV per atom above its competing phases, which set the chemical potentials. Its own atoms' are on average that much higher, and one element's may be several times that, which would shift the heats.", "Relaxing moves the nearest atoms: 6 Ru by 0.01 Å inwards on average; 6 Mo by 0.03 Å inwards on average. By the cell's stress and the host's bulk modulus, each atom of Mn would shrink the crystal by 2.6 Å³, or 18% of a mean atom's volume. The Mn has a moment of 3.10 μB. A real solute's may fluctuate or be screened, which this calculation can't show, and its size and heat depend on it. The cell has a net moment of 1.95 μB, along the solute's.", "The remaining notes are on the crystal's structure and ground state.", "The crystal lies 108 meV per atom above another structure of this formula, one from the Materials Project in space group P6_3/mmc."]}, "run_times": {"this_property": ["Choice of a supercell: 4 s on 16 vCPUs (AMD EPYC).", "r²SCAN single point, 3 runs (4 atoms, 2,592 k-points): 11 to 38 s each on 4 vCPUs, summing to 61 s.", "r²SCAN single point, 6 runs (48 atoms, spin-polarised): from 27 s (25 k-points) to 4.1 min (6×6×6 k-mesh) on 16 vCPUs (AMD EPYC), summing to 13 min.", "r²SCAN relaxation in a fixed cell, 9 runs (48 atoms, 25 k-points): from 28 s (4 steps) to 64 s (spin-polarised, 6 steps) on 16 vCPUs (AMD EPYC), summing to 6.3 min.", "Together these used 5.2 vCPU-hours.", "Its runs, timed or not, include those on the perfect crystal, but not any shared ones behind its elements' energies and its competing phases."]}}